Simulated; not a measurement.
{"formula": "La3MgIr2", "space_group": "Ibam", "property": "electric field gradients and quadrupole couplings", "method": {"name": "r²SCAN", "program": "dft", "known_error": "These runs use's own PAW data, which differ from the ground state's."}, "notes": ["The gradients are for atoms at rest. Vzz is the tensor's principal value of largest size. A coupling is the size of eQVzz/h, for the isotope's tabulated quadrupole moment Q (Stone, IAEA, INDC(NDS)-0833, 2021). A site's number counts its element's sites in the structure's order.", "Spin–orbit coupling is left out, which can move the gradients at and beside Ir. In our tests it moved some heavy elements' by next to nothing, and Bi's in Bi₂Se₃ by over half."], "caution": "Some of these results are doubtful; see the notes after them.", "values": {"sites": {"La1": {"Vzz_1e21_V_per_m2": -5.99, "asymmetry": 0.88, "isotope": "139La", "quadrupole_coupling_size_MHz": 29.8, "highest_NQR_line_MHz": 5.86}, "La2": {"Vzz_1e21_V_per_m2": -5.9, "asymmetry": 0.66, "isotope": "139La", "quadrupole_coupling_size_MHz": 29.4, "highest_NQR_line_MHz": 6.01}, "Mg": {"Vzz_1e21_V_per_m2": -3.54, "asymmetry": 0.09, "isotope": "25Mg", "quadrupole_coupling_size_MHz": 17.0, "highest_NQR_line_MHz": 5.1}, "Ir": {"Vzz_1e21_V_per_m2": -21.8, "asymmetry": 0.79, "Vzz_axis": "towards a neighbouring Mg", "isotope": "191Ir", "quadrupole_coupling_size_MHz": 430, "highest_NQR_line_MHz": 237}}}, "structure": {"cell": {"a": 6.814, "b": 13.581, "c": 7.312}, "sites": [["La", "4a", 0, 0, 0.25], ["La", "8g", 0, 0.2771, 0.25], ["Mg", "4d", 0.5, 0, 0], ["Ir", "8j", 0.2176, 0.136, 0]], "relaxed_in": "r²SCAN", "starting_structure": "a calculated one from the Alexandria database"}, "ground_state": {"method": "r²SCAN", "program": "dft", "energy_above_hull_meV_per_atom": 7, "magnetic_order": "none"}, "notes_on_the_results": {"notes": ["By Löwdin's projections in the DFT code, Ir's d orbitals hold 8.21 electrons, and dxy + dx²−y² − (dxz + dyz)/2 − dz² is −0.07, with z along the axis of Vzz. These counts move charge from anions to cations, so they compare only between sites with like neighbours, and to about 0.03 electron. A positive imbalance makes Vzz more positive, but uneven p orbitals, which aren't counted, often outweigh it.", "The gradient at Ir is less sure than the known error says.", "At La1, La2 and Mg, a coarser mesh of k-points may change the gradient by up to a quarter, or by 0.04 × 10²¹ V/m² where it is small.", "Where the asymmetry is near 1, Vzz's sign and axis say little."]}, "run_times": {"this_property": ["r²SCAN single point with electric field gradients (12 atoms, 600 k-points): 3.2 min on 4 vCPUs (Intel Xeon).", "r²SCAN single point with electric field gradients on a coarser k-mesh as a check (12 atoms, 256 k-points): 34 s on 4 vCPUs (Intel Xeon).", "r²SCAN single point (12 atoms, 256 k-points): 17 s on 16 vCPUs (AMD EPYC).", "Together these used 20 vCPU-minutes."]}}